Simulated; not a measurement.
{"formula": "GdPt3", "space_group": "Pm-3m", "property": "Mössbauer parameters", "of": {"nucleus": "155Gd"}, "method": {"name": "r²SCAN", "program": "dft", "known_error": "In our tests its isomer shifts missed 17 measured ones by 0.02 mm/s on average, of a range of 0.7."}, "notes": ["The parameters are for atoms at rest. Velocities are for the γ ray of 86.5 keV.", "The isomer shift is against a source in SmPd₃, from the density at the nucleus by a straight line that is fitted to the measured shifts of 17 sites. Thirteen of those sites are in closely related silicides, and none is in an oxide.", "The values leave out spin–orbit coupling.", "The remaining notes are on the crystal's structure and ground state.", "A non-collinear magnetic order, of which none was calculated, may be lower.", "r²SCAN can choose the wrong magnetic order in a metal."], "structure": {"cell": {"a": 4.119}, "sites": [["Gd", "1a", 0, 0, 0], ["Pt", "3c", 0, 0.5, 0.5]], "relaxed_in": "r²SCAN", "starting_structure": "a measured one from the Crystallography Open Database"}, "values": {"sites": {"Gd": {"isomer_shift_mm_per_s": 0.14, "quadrupole_coupling_mm_per_s": 0}}}, "ground_state": {"method": "r²SCAN", "program": "dft", "energy_above_hull_meV_per_atom": 0, "magnetic_order": "antiferromagnetic"}, "notes_on_the_results": {"notes": ["No hyperfine field is given, since in our tests at Eu and Gd its contact part was 3 to 8 times the whole measured field."]}, "run_times": {"this_property": ["r²SCAN single point with electric field gradients (8 atoms, 14×14×14 k-mesh, spin-polarised): 47 s on 16 vCPUs (AMD EPYC).", "r²SCAN single point with electric field gradients (8 atoms, 11×11×11 k-mesh, spin-polarised): 58 s on 4 vCPUs (AMD EPYC).", "Together these used 16 vCPU-minutes."]}}